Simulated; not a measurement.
{"formula": "Hg3BeTe4", "space_group": "P-43m", "property": "large polarons", "method": {"name": "r²SCAN+rVV10, by Fröhlich's model and Feynman's solution of it, from the band masses, the Born charges and the vibrations at Γ, with the response to a field in r²SCAN", "program": "dft", "known_error": "In our tests on six simple semiconductors and halides, the electrons' coupling lay within 20% of the value that follows from measurements in five (listed by Devreese, arXiv:cond-mat/0004497) and was half of it in CuCl (whose measured phonon we took from memory), and holes, edges of d or f bands and compounds of Pb, Bi or Po weren't tested."}, "notes": ["Spin–orbit coupling is left out. Where an edge is made of the levels of Hg or Te, other than s levels, it can change that carrier's mass severalfold, and the other values change with the mass.", "Masses are in electron masses, at the polar phonons' energy from each band edge, and α is the Fröhlich coupling. The model leaves out short-range forces, which can trap a carrier whatever its α.", "The remaining notes are on the crystal's structure and ground state.", "The ground state's two gaps alone don't show whether spin–orbit coupling has inverted the bands.", "Without spin–orbit coupling, a narrow gap in r²SCAN+rVV10 of a compound of Sb, Te, Hg or Tl can be too wide as well as too narrow.", "With spin–orbit coupling a gap in r²SCAN+rVV10 is usually too narrow, unless the bands are inverted, so it needn't be nearer the real one than the gap without."], "caution": "Some of these results are doubtful; see the notes after them.", "values": {"electron_frohlich_coupling": null, "electron_polaron_binding_meV": null, "electron_polaron_mass_m_e": null, "hole_frohlich_coupling": null, "hole_polaron_binding_meV": null, "hole_polaron_mass_m_e": null, "mean_longitudinal_polar_phonon_meV": null}, "structure": {"cell": {"a": 6.295}, "sites": [["Hg", "3c", 0, 0.5, 0.5], ["Be", "1a", 0, 0, 0], ["Te", "4e", 0.227, 0.227, 0.227]], "relaxed_in": "r²SCAN+rVV10", "starting_structure": "a calculated one, made by putting other elements into a structure from the Materials Project or the Crystallography Open Database and relaxing it with the learned potential PET-OMat"}, "ground_state": {"method": "r²SCAN+rVV10", "program": "dft", "energy_above_hull_meV_per_atom": 28, "magnetic_order": "none"}, "notes_on_the_results": {"notes": ["A polar vibration is so soft that the coupling depends on small errors in the forces. The lowest polar one lies at 35 cm⁻¹, and its kinetic energy is 66% Hg and 31% Te. Adding (2.5 meV)² to the square of each vibration's energy changes the coupling by more than our limit of 8%.", "ε∞ is 11.56 and ε₀ is 18.8, and 1/ε∞ − 1/ε₀, as a mean over directions, is 0.0333. The longitudinal polar modes that screen most lie between 5 and 16 meV. One mean stands for them only roughly. Of all this, only ε∞ counts as a value.", "Electrons, at Γ: the conductivity mass is 0.047, and α uses ⟨√m⟩² = 0.047. Summed over the polar modes, α is 0.25, and with a mean phonon of 13 meV the length √(ħ/2mω) is 80.0 Å. The polaron is bound by 3.2 meV, and its mass is 0.049. None of these numbers for the electrons counts as a value, since they rest on that soft vibration.", "Holes, at Γ: the conductivity mass is 0.85, and α uses ⟨√m⟩² = 0.83, over 3 bands. Summed over the polar modes, α is 1.05, and with a mean phonon of 13 meV the length √(ħ/2mω) is 19.1 Å. The polaron is bound by 13.4 meV, and its mass is 1.1. With the band's anisotropy, the coupling is taken to add to the polaron's mass as α = 1.18 would in a round band. By direction and band, the masses run from about 0.044 to 5.8 or more, so one mass stands for them only roughly. None of these numbers for the holes counts as a value, since they rest on that soft vibration.", "The lowest vibration at Γ, at 15 cm⁻¹, is too near zero to tell whether the crystal would distort.", "With so narrow a calculated gap, ε∞ and a light band's mass can be far off, and the polarons' values with them."]}, "run_times": {"this_property": ["r²SCAN+rVV10 finite-difference Γ-point phonons with their ground state (8 atoms, 256 k-points): 53 s on 16 vCPUs (AMD EPYC).", "r²SCAN DFPT permittivity and Born charges with their ground state (8 atoms, 256 k-points, further k-points of its own for the field's response): 38 s on 16 vCPUs (AMD EPYC).", "r²SCAN+rVV10 single point with band energies, 2 runs (8 atoms, 5×5×5 k-mesh): 14 s (bands at 49 k-points) and 14 s (bands at 4 k-points) on 4 vCPUs.", "Together these used 26 vCPU-minutes."]}}